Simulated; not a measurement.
{"formula": "LiI", "space_group": "Fm-3m", "property": "the optical frequencies, with the atoms that move in each", "method": {"name": "lattice dynamics at Γ, starting from the crystal as relaxed in vdW-DF-cx", "program": "VASP 6.6.1", "run_in": "vdW-DF-cx", "as_run": ["VASP calculated the vibrations at Γ from displacements in vdW-DF-cx, for the relaxed crystal."], "in_general": "The harmonic frequencies at the zone centre of the primitive cell are calculated in the ground state's own method and magnetic order, for a metal or an insulator. They leave out the longitudinal shift, anharmonicity and the rest of the zone, so they can't show that a crystal is stable. Against 15 or more crystals' measurements, r²SCAN's and HSE06's highest frequency was typically 2 or 3% off, more if soft. Our DFT code gives the force constants, or VASP the forces on displaced atoms, from which our own scripts take them. The scripts impose the crystal's symmetry and the acoustic sum rule, and find the modes."}, "notes": ["VASP calculated the vibrations at Γ from displacements in vdW-DF-cx, for the relaxed crystal."], "structure": {"cell": {"a": 5.942}, "sites": [["Li", "4a", 0, 0, 0], ["I", "4b", 0.5, 0.5, 0.5]], "relaxed_in": "vdW-DF-cx", "starting_structure": "a measured one from the Crystallography Open Database"}, "values": {"lowest_optical_vibration_at_Γ_in_cm⁻¹": 167, "highest_vibration_at_Γ_without_the_longitudinal_shift_in_cm⁻¹": 167}, "notes_on_the_results": {"notes": ["Optical vibrations at Γ in cm⁻¹: 167 (×3). Its kinetic energy is 95% Li. In a polar crystal these are the transverse frequencies.", "Each element's frequency in cm⁻¹, if one of its atoms moved in every primitive cell, all in step, with the other atoms held, as a root mean square over sites and directions: Li 163 and I 38. The root mean square of all the frequencies at Γ, with the three acoustic ones as zero, is 118 cm⁻¹."]}, "run_times": {"this_calculation": ["VASP, vdW-DF-cx forces in one displaced cell for Γ phonons, 2 runs (2 atoms, 6×6×6 k-mesh): 16 to 34 s each on 16 vCPUs."]}}